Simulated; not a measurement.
{"formula": "Y2Cu4Ga3Sn", "space_group": "P-4m2", "property": "relaxed structure and formation energy", "method": {"name": "r²SCAN", "program": "dft", "known_error": "On alloys and other crystals with few anions or none in our tests, it missed measured formation enthalpies by 0.05 eV per atom and volumes by 1.5% on average. Its competing phases and elements may have used any of our builds. Put on one zero, their energies agreed within 0.13 meV per atom in nine of ten, but about one magnetic run in fifty ended in another state."}, "notes": ["A learned potential took the relaxation's first steps, and DFT finished it. No distortion of lower symmetry was looked for, except any that an order of spins or orbitals brings, so the crystal may be unstable against one.", "The values with spin–orbit coupling rest on a further run, with no atom moved. All the others leave it out.", "The hull is built from a list of measured and predicted phases of these elements, in the same method. Most of those were relaxed by a learned potential and then loosely by DFT, which in a few left the potential's cell as it was.", "In our tests the cohesive energies of 22 transition metals missed by 0.4 eV per atom on average, and a compound carries its elements' errors in proportion.", "The states at the Fermi level are averaged over about 0.1 eV.", "A label such as Cu1 counts that element's sites, in the structure's order.", "Our list of phases has no other structure of this formula, so none was compared.", "r²SCAN puts grey tin, the reference for Sn, about 0.1 eV per atom too far below white tin, the metal (against the real difference in Mehl et al., arXiv:2010.07168). So a metal's formation energy can be about 0.1 eV too high for each Sn atom, as our fit to measured intermetallics also finds, with a wide scatter. That changes its energy above the hull only where elemental Sn is a competing phase."], "structure": {"cell": {"a": 4.152, "c": 10.205}, "sites": [["Y", "2g", 0, 0.5, 0.2343], ["Cu", "1a", 0, 0, 0], ["Cu", "1b", 0.5, 0.5, 0], ["Cu", "2g", 0, 0.5, 0.6466], ["Ga", "1c", 0.5, 0.5, 0.5], ["Ga", "2g", 0, 0.5, 0.8771], ["Sn", "1d", 0, 0, 0.5]], "relaxed_in": "r²SCAN", "before_relaxation": {"source": "a calculated one from the Alexandria database", "space_group": "P-4m2", "cell": {"a": 4.182, "c": 10.343}, "sites": [["Y", "2g", 0, 0.5, 0.2333], ["Cu", "1a", 0, 0, 0], ["Cu", "1b", 0.5, 0.5, 0], ["Cu", "2g", 0, 0.5, 0.6471], ["Ga", "1c", 0.5, 0.5, 0.5], ["Ga", "2g", 0, 0.5, 0.8758], ["Sn", "1d", 0, 0, 0.5]]}}, "values": {"formation_energy_eV_per_atom": -0.449, "energy_above_hull_meV_per_atom": 44, "cohesive_energy_eV_per_atom": 4.01, "band_gap_eV": 0.0, "states_at_fermi_level_per_eV_per_atom": 0.41, "unenhanced_sommerfeld_coefficient_mJ_per_K2_per_mol_of_atoms": 0.97, "density_g_per_cm3": 7.17, "volume_Å3_per_atom": 17.59, "magnetic_order": "none", "formation_energy_with_spin_orbit_eV_per_atom": -0.449, "band_gap_with_spin_orbit_eV": 0.0, "states_at_fermi_level_with_spin_orbit_per_eV_per_atom": 0.41, "dimensions_of_bonding": 3, "is_polar": false, "nearest_neighbours_Å": {"Cu–Ga": 2.35, "Cu–Sn": 2.56, "Y–Ga": 3.15}, "neighbours": {"Y": "6 Ga (4 at 3.15 and 2 at 3.41 Å), 8 Cu (4 at 3.17 and 4 at 3.18 Å) and 2 Sn at 3.41 Å", "Cu1 and Cu2": "4 Ga at 2.43 Å, 4 Cu at 2.94 Å and 4 Y at 3.17 Å [distorted cuboctahedron]", "Cu3": "3 Ga (1 at 2.35 and 2 at 2.56 Å), 2 Sn at 2.56 Å and 4 Y at 3.18 Å", "Ga1": "4 Cu at 2.56 Å, 4 Sn at 2.94 Å and 4 Y at 3.41 Å [distorted cuboctahedron]", "Ga2": "5 Cu (1 at 2.35 and 4 at 2.43 Å) and 4 Y at 3.15 Å", "Sn": "4 Cu at 2.56 Å, 4 Ga at 2.94 Å and 4 Y at 3.41 Å [distorted cuboctahedron]"}, "shortest_distances_of_other_pairs_Å": {"Ga–Ga": 3.86}, "lowest_mixture_of_other_formulas": [{"formula": "Y2Cu3Ga5", "space_group": "Ibam", "share_of_atoms": 0.5, "formation_energy_eV_per_atom": -0.536, "structure_is_from": "Alexandria"}, {"formula": "YCuSn", "space_group": "F-43m", "share_of_atoms": 0.3, "formation_energy_eV_per_atom": -0.681, "structure_is_from": "our own calculations"}, {"formula": "Cu3Ga", "space_group": "P6_3/mmc", "share_of_atoms": 0.2, "formation_energy_eV_per_atom": -0.105, "structure_is_from": "the Materials Project"}], "energy_above_that_mixture_meV_per_atom": 44}, "notes_on_the_results": {"notes": ["The formation energy is relative to hcp Y (ferromagnetic in r²SCAN, unlike the real metal; the moments lower that metal by about 40 meV per Y atom), fcc Cu, α-Ga and grey Sn.", "No lower state came from starting with parallel or opposed spins."]}, "run_times": {"relaxation_and_ground_state": ["The learned potential PET-MAD, first guess at the structure, which DFT may not use (10 atoms): 12 s on 4 vCPUs (AMD EPYC).", "r²SCAN single point, 10 runs: from 13 s (10 atoms, 216 k-points, light settings) to 66 s (20 atoms, 98 k-points, spin-polarised, light settings) on 4 vCPUs (AMD EPYC), summing to 4.8 min.", "r²SCAN single point, 2 runs (20 atoms, 108 k-points, spin-polarised, light settings): 22 to 29 s each on 16 vCPUs (AMD EPYC).", "r²SCAN relaxation (10 atoms, 256 k-points, 5 steps): 13 s on 16 vCPUs (AMD EPYC).", "r²SCAN single point with band energies (10 atoms, 256 k-points, bands at 126 k-points): 14 s on 16 vCPUs (AMD EPYC).", "r²SCAN single point with density of states (10 atoms, 147 k-points, 1,176-point k-mesh for the density of states): 28 s on 4 vCPUs (AMD EPYC).", "r²SCAN+SOC single point with density of states (10 atoms, 147 k-points, 1,176-point k-mesh for the density of states): 30 s on 16 vCPUs (AMD EPYC).", "Together these used 51 vCPU-minutes."]}}